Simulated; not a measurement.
{"formula": "C22H14N4O4", "space_group": "P-1", "property": "band gap under pressure", "method": {"name": "r²SCAN+rVV10, from cells of slightly less and more volume with the shape and atoms relaxed, at 0 K", "program": "dft", "known_error": "In our tests of r²SCAN on nine mostly stiff crystals without moments, the gap's dE/d ln V was on average 1.0 eV from the measured one and its dE/dP 7 meV per GPa, though a soft crystal's error per GPa can be many times that."}, "notes": ["Its molecules, chains or layers are only weakly bound to one another, so the modulus, and any slope per GPa, is rough."], "caution": "The crystal's structure or ground state is in some doubt; see the notes after the results.", "values": {"gap_slope_with_pressure_meV_per_GPa": -106, "gap_slope_with_log_volume_eV": 1.23, "least_direct_gap_slope_with_log_volume_eV": 1.28, "hydrostatic_bulk_modulus_GPa": 11.6}, "structure": {"cell": {"a": 4.301, "b": 6.616, "c": 16.579, "alpha": 101.43, "beta": 90.5, "gamma": 105.57}, "sites": [["C", "2i", 0.0239, 0.3335, 0.4351], ["C", "2i", 0.0298, 0.9362, 0.162], ["C", "2i", 0.056, 0.1708, 0.3692], ["C", "2i", 0.0842, 0.809, 0.0872], ["C", "2i", 0.0973, 0.4991, 0.5804], ["C", "2i", 0.0973, 0.0362, 0.312], ["C", "2i", 0.1202, 0.3354, 0.5166], ["C", "2i", 0.1406, 0.9002, 0.2387], ["C", "2i", 0.232, 0.6497, 0.0873], ["C", "2i", 0.2858, 0.7362, 0.2376], ["C", "2i", 0.3287, 0.6114, 0.1625], ["H", "2i", 0.0002, 0.8363, 0.0295], ["H", "2i", 0.1756, 0.5008, 0.6428], ["H", "2i", 0.1721, 0.827, 0.7841], ["H", "2i", 0.2223, 0.8897, 0.8888], ["H", "2i", 0.2161, 0.208, 0.529], ["H", "2i", 0.2757, 0.5541, 0.03], ["H", "2i", 0.3669, 0.7055, 0.2947], ["O", "2i", 0.4357, 0.5887, 0.7718], ["O", "2i", 0.4882, 0.667, 0.9059], ["N", "2i", 0.1204, 0.9121, 0.8375], ["N", "2i", 0.4766, 0.4436, 0.1617]], "relaxed_in": "r²SCAN+rVV10", "starting_structure": "a measured one from the Crystallography Open Database"}, "ground_state": {"method": "r²SCAN+rVV10", "program": "dft", "energy_above_hull_meV_per_atom": 414, "band_gap_eV": 1.41, "magnetic_order": "none"}, "notes_on_the_results": {"notes": ["With 2% less and more volume (steps of 0.02 in ln V), and the shape and atoms relaxed, the pressure changes by +0.25 and −0.21 GPa, which is a bulk modulus of 11.6 GPa. Each 1% of volume changes a by 0.45%, b by 0.10% and c by 0.48%, and the angles too.", "The r²SCAN+rVV10 gap changes by −24 meV when squeezed and by +25 meV when stretched, so dE/d ln V is 1.23 eV and dE/dP is −105.6 meV per GPa.", "The least direct gap changes by −25 meV when squeezed and by +26 meV when stretched, so its dE/d ln V is 1.28 eV and its dE/dP is −109.9 meV per GPa.", "The remaining notes are on the crystal's structure and ground state.", "In our tests on crystals of molecules, so narrow a gap in r²SCAN+rVV10 was typically 25 to 40% narrower than HSE06's, which may itself be too narrow."]}, "run_times": {"this_property": ["r²SCAN+rVV10 relaxation in a fixed cell, 11 runs (44 atoms, 108 k-points): from 28 s (1 step) to 1.8 min (9 steps) on 16 vCPUs (Intel Xeon), summing to 13 min.", "r²SCAN+rVV10 single point with band energies, 3 runs (44 atoms, 24 k-points, bands at 51 k-points): 12 to 15 s each on 16 vCPUs (Intel Xeon), summing to 40 s.", "Together these used 3.6 vCPU-hours."]}}